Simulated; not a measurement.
{"material": "amorphous Nb₀.₇Er₀.₃O₂.₂ on 4H-SiC", "family": "amorphous insulators on GaN and silicon carbide", "design": {"channel": "4H-SiC", "host": "Nb", "guest": "Er", "share": 0.3, "nitrogen": 0}, "what": "one periodic stack of amorphous Nb₀.₇Er₀.₃O₂.₂ and 4H-SiC(0001), with two interfaces", "formula": "Er9Nb21C120H24O78Si120", "method": "Quenched from the melt with the learned potential PET-MAD, and partly relaxed in r²SCAN (our DFT code) with the channel's inner planes held. The barriers use this stack's line-up, HSE06 edges for the channel, and dielectric-dependent PBE0 edges for the vibrating glass. The channel is two mirrored halves, whose backs are capped with hydrogen and face each other across a gap.", "check_against_measurements": {"summary": "Barriers for holes were compared with 18 photoemission values from three groups, mostly of simple oxides on GaN. A change of insulator within one group's values was 0.63 eV off, against 1.03 eV for predicting no change, but among the metal oxides alone it was hardly better than predicting no change. Barriers for electrons failed the same check (1.6 eV off, no better than no change), and oxynitrides, the interface's own dipole and the other properties are unchecked.", "properties": {"barrier for holes": {"bar": "missed, with an error in a change of 0.63 eV, where 0.5 was allowed and predicting no change gives 1.03", "least_change_taken_as_resolved": "0.65 eV"}}, "failed": {"barrier for electrons": "an error in a change of 1.63 eV, against a bar of 0.50 and 1.60 for predicting no change"}}, "known_limit": "Against 12 measured cases on GaN and SiC, ten of this method's conduction edges were within about 0.8 eV, as often high as low. MgO's was about 3 eV too low, and that of an oxide of Al and Ti 1.5 eV too high. So a change in the barrier for electrons between insulators was no better than predicting none. Where our DFT code holds a lanthanide's 4f shell in the core, it uses pslibrary's PAW files with an added f projector. That projector was set by agreement with VASP, so a repeat in VASP isn't wholly independent.", "caveats": ["The learned potential treated Er as Y. DFT has Er with its 4f shell in the core, so the edges leave out any 4f levels.", "By our own rule, a cell is partly crystallised if its cations' strongest Bragg peak is over half a perfect crystal's. Glassy ones have 0.15 to 0.4 of it, and some lie between.", "The hybrid's gaps of these glasses can miss those of real films by about 2 eV either way. Silica's is 9.9 eV against a measured 8.9 (Afanas'ev and Stesmans, 2000), and MgO's barriers on GaN are 2.3 eV for holes and 0.1 for electrons, against a measured 1.2 and 2.8 (Supardan and colleagues, 2019)."], "quench_ps": 13.8, "partly_crystallised": false, "strongest_bragg_peak_of_the_cations": 0.301, "barriers_ev": {"electrons": -0.431, "holes": 2.478}, "r2scan_gap_at_one_k_point_ev": 1.538, "largest_force_left_ev_angstrom": 0.151, "structure_from_learned_potential": {"lattice_angstrom": [[9.228, 5.328, 0.0], [-9.228, 5.328, 0.0], [0.0, 0.0, 48.647]], "sites_fractional": [["Si", 0.0031, 0.502, 0.5634], ["Si", 0.1681, 0.8373, 0.5628], ["Si", 0.999, 0.0015, 0.5615], ["Si", 0.1657, 0.334, 0.5629], ["Si", 0.3359, 0.6741, 0.565], ["Si", 0.3325, 0.1694, 0.5627], ["Si", 0.5002, 0.5024, 0.5643], ["Si", 0.6695, 0.8379, 0.5641], ["Si", 0.5007, 0.003, 0.564], ["Si", 0.6694, 0.34, 0.5645], ["Si", 0.8347, 0.6706, 0.5633], ["Si", 0.8341, 0.1726, 0.5649], ["C", 0.1686, 0.6699, 0.5509], ["C", 0.3348, 0.0033, 0.5504], ["C", 0.167, 0.1694, 0.5494], ["C", 0.3324, 0.504, 0.5516], ["C", 0.5011, 0.8368, 0.5508], ["C", 0.5006, 0.3359, 0.5509], ["C", 0.6671, 0.6693, 0.5505], ["C", 0.8336, 0.0055, 0.5507], ["C", 0.6673, 0.1702, 0.5513], ["C", 0.8365, 0.5032, 0.5506], ["C", 0.0019, 0.8363, 0.5498], ["C", 0.0002, 0.3351, 0.5504], ["Si", 0.1671, 0.667, 0.5119], ["Si", 0.3337, 0.0006, 0.5117], ["Si", 0.1669, 0.1674, 0.5112], ["Si", 0.3332, 0.5012, 0.5122], ["Si", 0.5, 0.8336, 0.5121], ["Si", 0.5004, 0.3339, 0.512], ["Si", 0.6665, 0.6669, 0.512], ["Si", 0.8328, 0.0011, 0.5119], ["Si", 0.6668, 0.1671, 0.5123], ["Si", 0.8337, 0.5002, 0.5119], ["Si", 0.0002, 0.8335, 0.5114], ["Si", 0.9996, 0.3333, 0.5117], ["C", 0.1667, 0.5, 0.4987], ["C", 0.3333, 0.8333, 0.4987], ["C", 0.1667, 1.0, 0.4987], ["C", 0.3333, 0.3333, 0.4987], ["C", 0.5, 0.6667, 0.4987], ["C", 0.5, 0.1667, 0.4987], ["C", 0.6667, 0.5, 0.4987], ["C", 0.8333, 0.8333, 0.4987], ["C", 0.6667, 1.0, 0.4987], ["C", 0.8333, 0.3333, 0.4987], ["C", 0.0, 0.6667, 0.4987], ["C", 0.0, 0.1667, 0.4987], ["Si", 0.1667, 0.5, 0.4598], ["Si", 0.3333, 0.8333, 0.4598], ["Si", 0.1667, 1.0, 0.4598], ["Si", 0.3333, 0.3333, 0.4598], ["Si", 0.5, 0.6667, 0.4598], ["Si", 0.5, 0.1667, 0.4598], ["Si", 0.6667, 0.5, 0.4598], ["Si", 0.8333, 0.8333, 0.4598], ["Si", 0.6667, 1.0, 0.4598], ["Si", 0.8333, 0.3333, 0.4598], ["Si", 0.0, 0.6667, 0.4598], ["Si", 0.0, 0.1667, 0.4598], ["C", 0.1667, 0.6667, 0.4468], ["C", 0.3333, 0.0, 0.4468], ["C", 0.1667, 0.1667, 0.4468], ["C", 0.3333, 0.5, 0.4468], ["C", 0.5, 0.8333, 0.4468], ["C", 0.5, 0.3333, 0.4468], ["C", 0.6667, 0.6667, 0.4468], ["C", 0.8333, 0.0, 0.4468], ["C", 0.6667, 0.1667, 0.4468], ["C", 0.8333, 0.5, 0.4468], ["C", 0.0, 0.8333, 0.4468], ["C", 0.0, 0.3333, 0.4468], ["Si", 0.1667, 0.6667, 0.408], ["Si", 0.3333, 0.0, 0.408], ["Si", 0.1667, 0.1667, 0.408], ["Si", 0.3333, 0.5, 0.408], ["Si", 0.5, 0.8333, 0.408], ["Si", 0.5, 0.3333, 0.408], ["Si", 0.6667, 0.6667, 0.408], ["Si", 0.8333, 0.0, 0.408], ["Si", 0.6667, 0.1667, 0.408], ["Si", 0.8333, 0.5, 0.408], ["Si", 0.0, 0.8333, 0.408], ["Si", 0.0, 0.3333, 0.408], ["C", 1.0, 0.5, 0.3952], ["C", 0.1667, 0.8333, 0.3952], ["C", 0.0, 0.0, 0.3952], ["C", 0.1667, 0.3333, 0.3952], ["C", 0.3333, 0.6667, 0.3952], ["C", 0.3333, 0.1667, 0.3952], ["C", 0.5, 0.5, 0.3952], ["C", 0.6667, 0.8333, 0.3952], ["C", 0.5, 1.0, 0.3952], ["C", 0.6667, 0.3333, 0.3952], ["C", 0.8333, 0.6667, 0.3952], ["C", 0.8333, 0.1667, 0.3952], ["Si", 1.0, 0.5, 0.3563], ["Si", 0.1667, 0.8333, 0.3563], ["Si", 0.0, 0.0, 0.3563], ["Si", 0.1667, 0.3333, 0.3563], ["Si", 0.3333, 0.6667, 0.3563], ["Si", 0.3333, 0.1667, 0.3563], ["Si", 0.5, 0.5, 0.3563], ["Si", 0.6667, 0.8333, 0.3563], ["Si", 0.5, 1.0, 0.3563], ["Si", 0.6667, 0.3333, 0.3563], ["Si", 0.8333, 0.6667, 0.3563], ["Si", 0.8333, 0.1667, 0.3563], ["C", 0.1667, 0.6667, 0.3433], ["C", 0.3333, 0.0, 0.3433], ["C", 0.1667, 0.1667, 0.3433], ["C", 0.3333, 0.5, 0.3433], ["C", 0.5, 0.8333, 0.3433], ["C", 0.5, 0.3333, 0.3433], ["C", 0.6667, 0.6667, 0.3433], ["C", 0.8333, 0.0, 0.3433], ["C", 0.6667, 0.1667, 0.3433], ["C", 0.8333, 0.5, 0.3433], ["C", 0.0, 0.8333, 0.3433], ["C", 0.0, 0.3333, 0.3433], ["H", 0.1667, 0.6667, 0.3213], ["H", 0.3333, 0.0, 0.3213], ["H", 0.1667, 0.1667, 0.3213], ["H", 0.3333, 0.5, 0.3213], ["H", 0.5, 0.8333, 0.3213], ["H", 0.5, 0.3333, 0.3213], ["H", 0.6667, 0.6667, 0.3213], ["H", 0.8333, 0.0, 0.3213], ["H", 0.6667, 0.1667, 0.3213], ["H", 0.8333, 0.5, 0.3213], ["H", 0.0, 0.8333, 0.3213], ["H", 0.0, 0.3333, 0.3213], ["Si", 0.0014, 0.503, 0.0006], ["Si", 0.167, 0.8367, 0.0017], ["Si", 0.9962, 0.9979, 0.9996], ["Si", 0.1644, 0.3345, 0.9998], ["Si", 0.3318, 0.6696, 0.9988], ["Si", 0.3307, 0.1663, 0.0006], ["Si", 0.5003, 0.5066, 0.9975], ["Si", 0.6659, 0.8378, 0.9999], ["Si", 0.5006, 0.0039, 0.0002], ["Si", 0.6661, 0.3345, 0.0], ["Si", 0.8331, 0.6698, 0.0009], ["Si", 0.8335, 0.1704, 0.9999], ["C", 0.1667, 0.6691, 0.0132], ["C", 0.3342, 0.0022, 0.0136], ["C", 0.1639, 0.1671, 0.0123], ["C", 0.3319, 0.502, 0.0118], ["C", 0.4975, 0.8354, 0.0126], ["C", 0.4989, 0.3368, 0.0115], ["C", 0.6659, 0.6695, 0.0128], ["C", 0.8335, 0.0039, 0.0126], ["C", 0.6669, 0.1685, 0.0132], ["C", 0.833, 0.5014, 0.0125], ["C", 0.0001, 0.8354, 0.0138], ["C", 0.9993, 0.3354, 0.0132], ["Si", 0.167, 0.667, 0.0519], ["Si", 0.3338, 0.0004, 0.0521], ["Si", 0.1659, 0.1667, 0.0515], ["Si", 0.3334, 0.5006, 0.051], ["Si", 0.4993, 0.8334, 0.0515], ["Si", 0.4999, 0.3344, 0.0511], ["Si", 0.6661, 0.6669, 0.0514], ["Si", 0.8335, 0.0007, 0.0515], ["Si", 0.6668, 0.1667, 0.0518], ["Si", 0.8332, 0.5001, 0.0516], ["Si", 0.9999, 0.8338, 0.0521], ["Si", 0.9999, 0.3336, 0.0518], ["C", 0.1667, 0.5, 0.0646], ["C", 0.3333, 0.8333, 0.0646], ["C", 0.1667, 1.0, 0.0646], ["C", 0.3333, 0.3333, 0.0646], ["C", 0.5, 0.6667, 0.0646], ["C", 0.5, 0.1667, 0.0646], ["C", 0.6667, 0.5, 0.0646], ["C", 0.8333, 0.8333, 0.0646], ["C", 0.6667, 1.0, 0.0646], ["C", 0.8333, 0.3333, 0.0646], ["C", 0.0, 0.6667, 0.0646], ["C", 0.0, 0.1667, 0.0646], ["Si", 0.1667, 0.5, 0.1035], ["Si", 0.3333, 0.8333, 0.1035], ["Si", 0.1667, 1.0, 0.1035], ["Si", 0.3333, 0.3333, 0.1035], ["Si", 0.5, 0.6667, 0.1035], ["Si", 0.5, 0.1667, 0.1035], ["Si", 0.6667, 0.5, 0.1035], ["Si", 0.8333, 0.8333, 0.1035], ["Si", 0.6667, 1.0, 0.1035], ["Si", 0.8333, 0.3333, 0.1035], ["Si", 0.0, 0.6667, 0.1035], ["Si", 0.0, 0.1667, 0.1035], ["C", 0.1667, 0.6667, 0.1165], ["C", 0.3333, 0.0, 0.1165], ["C", 0.1667, 0.1667, 0.1165], ["C", 0.3333, 0.5, 0.1165], ["C", 0.5, 0.8333, 0.1165], ["C", 0.5, 0.3333, 0.1165], ["C", 0.6667, 0.6667, 0.1165], ["C", 0.8333, 0.0, 0.1165], ["C", 0.6667, 0.1667, 0.1165], ["C", 0.8333, 0.5, 0.1165], ["C", 0.0, 0.8333, 0.1165], ["C", 0.0, 0.3333, 0.1165], ["Si", 0.1667, 0.6667, 0.1553], ["Si", 0.3333, 0.0, 0.1553], ["Si", 0.1667, 0.1667, 0.1553], ["Si", 0.3333, 0.5, 0.1553], ["Si", 0.5, 0.8333, 0.1553], ["Si", 0.5, 0.3333, 0.1553], ["Si", 0.6667, 0.6667, 0.1553], ["Si", 0.8333, 0.0, 0.1553], ["Si", 0.6667, 0.1667, 0.1553], ["Si", 0.8333, 0.5, 0.1553], ["Si", 0.0, 0.8333, 0.1553], ["Si", 0.0, 0.3333, 0.1553], ["C", 1.0, 0.5, 0.1681], ["C", 0.1667, 0.8333, 0.1681], ["C", 0.0, 0.0, 0.1681], ["C", 0.1667, 0.3333, 0.1681], ["C", 0.3333, 0.6667, 0.1681], ["C", 0.3333, 0.1667, 0.1681], ["C", 0.5, 0.5, 0.1681], ["C", 0.6667, 0.8333, 0.1681], ["C", 0.5, 1.0, 0.1681], ["C", 0.6667, 0.3333, 0.1681], ["C", 0.8333, 0.6667, 0.1681], ["C", 0.8333, 0.1667, 0.1681], ["Si", 1.0, 0.5, 0.207], ["Si", 0.1667, 0.8333, 0.207], ["Si", 0.0, 0.0, 0.207], ["Si", 0.1667, 0.3333, 0.207], ["Si", 0.3333, 0.6667, 0.207], ["Si", 0.3333, 0.1667, 0.207], ["Si", 0.5, 0.5, 0.207], ["Si", 0.6667, 0.8333, 0.207], ["Si", 0.5, 1.0, 0.207], ["Si", 0.6667, 0.3333, 0.207], ["Si", 0.8333, 0.6667, 0.207], ["Si", 0.8333, 0.1667, 0.207], ["C", 0.1667, 0.6667, 0.22], ["C", 0.3333, 0.0, 0.22], ["C", 0.1667, 0.1667, 0.22], ["C", 0.3333, 0.5, 0.22], ["C", 0.5, 0.8333, 0.22], ["C", 0.5, 0.3333, 0.22], ["C", 0.6667, 0.6667, 0.22], ["C", 0.8333, 0.0, 0.22], ["C", 0.6667, 0.1667, 0.22], ["C", 0.8333, 0.5, 0.22], ["C", 0.0, 0.8333, 0.22], ["C", 0.0, 0.3333, 0.22], ["H", 0.1667, 0.6667, 0.242], ["H", 0.3333, 0.0, 0.242], ["H", 0.1667, 0.1667, 0.242], ["H", 0.3333, 0.5, 0.242], ["H", 0.5, 0.8333, 0.242], ["H", 0.5, 0.3333, 0.242], ["H", 0.6667, 0.6667, 0.242], ["H", 0.8333, 0.0, 0.242], ["H", 0.6667, 0.1667, 0.242], ["H", 0.8333, 0.5, 0.242], ["H", 0.0, 0.8333, 0.242], ["H", 0.0, 0.3333, 0.242], ["O", 0.9896, 0.1954, 0.9134], ["Nb", 0.009, 0.3407, 0.6251], ["O", 0.6971, 0.2612, 0.8695], ["Nb", 0.3001, 0.0136, 0.9385], ["O", 0.4636, 0.8191, 0.6487], ["O", 0.0078, 0.7639, 0.7581], ["O", 0.051, 0.0451, 0.7837], ["Nb", 0.2863, 0.9385, 0.848], ["O", 0.1048, 0.271, 0.6949], ["O", 0.7348, 0.0223, 0.8653], ["O", 0.8473, 0.6782, 0.596], ["O", 0.3556, 0.9854, 0.8099], ["O", 0.1841, 0.4573, 0.6475], ["O", 0.4556, 0.7336, 0.8923], ["Nb", 0.1501, 0.1353, 0.6193], ["O", 0.3017, 0.8405, 0.924], ["O", 0.6721, 0.8435, 0.5971], ["O", 0.4927, 0.5794, 0.6669], ["Nb", 0.2912, 0.4324, 0.677], ["O", 0.7545, 0.8823, 0.6715], ["O", 0.1422, 0.325, 0.966], ["O", 0.2673, 0.5284, 0.7067], ["O", 0.6324, 0.031, 0.9128], ["Er", 0.2668, 0.1444, 0.7992], ["O", 0.9255, 0.001, 0.7266], ["O", 0.3307, 0.3703, 0.7967], ["Er", 0.191, 0.5748, 0.8686], ["O", 0.005, 0.6895, 0.9252], ["O", 0.5732, 0.905, 0.7144], ["O", 0.8428, 0.6807, 0.9675], ["O", 0.0158, 0.4962, 0.5975], ["O", 0.4461, 0.8506, 0.8402], ["O", 0.7598, 0.6128, 0.6528], ["O", 0.4399, 0.6875, 0.7918], ["O", 0.4188, 0.0072, 0.8776], ["O", 0.1788, 0.8362, 0.5967], ["O", 0.1639, 0.6109, 0.7787], ["O", 0.5048, 0.0239, 0.966], ["Er", 0.696, 0.2629, 0.7035], ["O", 0.1215, 0.0038, 0.6471], ["O", 0.3137, 0.1404, 0.9674], ["O", 0.4018, 0.3414, 0.6927], ["O", 0.1332, 0.9774, 0.9219], ["Er", 0.5392, 0.7, 0.9373], ["O", 0.5799, 0.3057, 0.6601], ["O", 0.9996, 0.1705, 0.6407], ["O", 0.6004, 0.1383, 0.743], ["O", 0.6888, 0.1101, 0.6692], ["Nb", 0.4586, 0.8747, 0.7993], ["Nb", 0.1444, 0.7088, 0.7487], ["O", 0.8396, 0.1951, 0.5989], ["Nb", 0.6142, 0.4831, 0.6751], ["Nb", 0.9463, 0.9096, 0.7579], ["O", 0.3083, 0.1619, 0.5965], ["Nb", 0.3968, 0.0264, 0.7357], ["O", 0.2116, 0.0568, 0.8426], ["O", 0.9956, 0.3715, 0.8679], ["O", 0.4928, 0.0035, 0.5978], ["O", 0.1562, 0.7273, 0.6454], ["Nb", 0.0788, 0.3799, 0.7254], ["O", 0.1438, 0.3706, 0.7593], ["O", 0.4789, 0.1671, 0.9234], ["Er", 0.7298, 0.0238, 0.7473], ["O", 0.0059, 0.0058, 0.5951], ["O", 0.8358, 0.187, 0.9656], ["O", 0.324, 0.675, 0.9649], ["O", 0.1894, 0.0549, 0.6966], ["O", 0.7087, 0.4755, 0.7058], ["O", 0.3624, 0.867, 0.7637], ["O", 0.6602, 0.8469, 0.9671], ["O", 0.0184, 0.5095, 0.9667], ["O", 0.317, 0.1073, 0.7564], ["Er", 0.5307, 0.6758, 0.6229], ["O", 0.9814, 0.9743, 0.9663], ["O", 0.1479, 0.3143, 0.597], ["O", 0.4579, 0.1161, 0.6993], ["O", 0.0415, 0.5395, 0.7269], ["O", 0.8746, 0.2416, 0.7246], ["Nb", 0.3117, 0.8435, 0.6252], ["O", 0.5014, 0.526, 0.9645], ["Nb", 0.3319, 0.1418, 0.6718], ["Nb", 0.6429, 0.1779, 0.9395], ["O", 0.2154, 0.5054, 0.8285], ["O", 0.3859, 0.0291, 0.645], ["O", 0.7757, 0.7843, 0.9204], ["O", 0.8267, 0.3107, 0.921], ["O", 0.3456, 0.6963, 0.5994], ["Nb", 0.006, 0.3158, 0.9392], ["O", 0.2445, 0.8434, 0.7199], ["O", 0.6678, 0.3211, 0.9665], ["O", 0.1716, 0.8402, 0.9676], ["O", 0.4914, 0.5035, 0.5973], ["O", 0.7653, 0.8493, 0.7685], ["Nb", 0.2686, 0.5033, 0.7935], ["O", 0.1405, 0.5108, 0.9182], ["O", 0.1543, 0.7494, 0.8572], ["O", 0.6757, 0.3482, 0.5977], ["Er", 0.9295, 0.6089, 0.6272], ["Nb", 0.1544, 0.6678, 0.9398], ["Nb", 0.8256, 0.2233, 0.8817], ["O", 0.8783, 0.3761, 0.6439], ["Nb", 0.6053, 0.9147, 0.6771], ["O", 0.6378, 0.0036, 0.7902], ["Nb", 0.5431, 0.9223, 0.8782], ["Er", 0.988, 0.0419, 0.6809], ["O", 0.2905, 0.2739, 0.6482], ["Nb", 0.9345, 0.8213, 0.939], ["Er", 0.6361, 0.1861, 0.6267]]}, "structure_after_r2scan": {"lattice_angstrom": [[9.228, 5.328, 0.0], [-9.228, 5.328, 0.0], [0.0, 0.0, 48.647]], "sites_fractional": [["Si", 0.0034, 0.4977, 0.5633], ["Si", 0.1689, 0.8344, 0.5622], ["Si", 0.9986, 0.9976, 0.5611], ["Si", 0.1657, 0.3301, 0.5627], ["Si", 0.336, 0.6701, 0.5644], ["Si", 0.3326, 0.166, 0.5624], ["Si", 0.5003, 0.4985, 0.5641], ["Si", 0.6682, 0.8324, 0.5643], ["Si", 0.5009, 0.9997, 0.5638], ["Si", 0.6697, 0.3362, 0.5647], ["Si", 0.8357, 0.6669, 0.5636], ["Si", 0.8339, 0.1681, 0.5646], ["C", 0.1683, 0.6663, 0.5509], ["C", 0.3353, 0.0008, 0.5503], ["C", 0.1668, 0.1661, 0.5494], ["C", 0.3324, 0.5004, 0.5516], ["C", 0.5014, 0.8338, 0.5508], ["C", 0.5011, 0.3327, 0.5511], ["C", 0.6678, 0.6658, 0.5507], ["C", 0.8327, 0.0011, 0.551], ["C", 0.6675, 0.1673, 0.5515], ["C", 0.8366, 0.4997, 0.5509], ["C", 0.0018, 0.833, 0.5499], ["C", 0.0003, 0.3314, 0.5504], ["Si", 0.167, 0.6664, 0.5117], ["Si", 0.3339, 0.0003, 0.5115], ["Si", 0.1668, 0.1668, 0.5111], ["Si", 0.3331, 0.5005, 0.5121], ["Si", 0.5001, 0.8332, 0.512], ["Si", 0.5006, 0.3333, 0.512], ["Si", 0.6667, 0.6663, 0.5121], ["Si", 0.8325, 0.0003, 0.5119], ["Si", 0.6668, 0.1667, 0.5122], ["Si", 0.8337, 0.4996, 0.512], ["Si", 0.0002, 0.8329, 0.5113], ["Si", 0.9995, 0.3327, 0.5116], ["C", 0.1667, 0.5, 0.4987], ["C", 0.3333, 0.8333, 0.4987], ["C", 0.1667, 1.0, 0.4987], ["C", 0.3333, 0.3333, 0.4987], ["C", 0.5, 0.6667, 0.4987], ["C", 0.5, 0.1667, 0.4987], ["C", 0.6667, 0.5, 0.4987], ["C", 0.8333, 0.8333, 0.4987], ["C", 0.6667, 1.0, 0.4987], ["C", 0.8333, 0.3333, 0.4987], ["C", 0.0, 0.6667, 0.4987], ["C", 0.0, 0.1667, 0.4987], ["Si", 0.1667, 0.5, 0.4598], ["Si", 0.3333, 0.8333, 0.4598], ["Si", 0.1667, 1.0, 0.4598], ["Si", 0.3333, 0.3333, 0.4598], ["Si", 0.5, 0.6667, 0.4598], ["Si", 0.5, 0.1667, 0.4598], ["Si", 0.6667, 0.5, 0.4598], ["Si", 0.8333, 0.8333, 0.4598], ["Si", 0.6667, 1.0, 0.4598], ["Si", 0.8333, 0.3333, 0.4598], ["Si", 0.0, 0.6667, 0.4598], ["Si", 0.0, 0.1667, 0.4598], ["C", 0.1667, 0.6667, 0.4468], ["C", 0.3333, 0.0, 0.4468], ["C", 0.1667, 0.1667, 0.4468], ["C", 0.3333, 0.5, 0.4468], ["C", 0.5, 0.8333, 0.4468], ["C", 0.5, 0.3333, 0.4468], ["C", 0.6667, 0.6667, 0.4468], ["C", 0.8333, 0.0, 0.4468], ["C", 0.6667, 0.1667, 0.4468], ["C", 0.8333, 0.5, 0.4468], ["C", 0.0, 0.8333, 0.4468], ["C", 0.0, 0.3333, 0.4468], ["Si", 0.1667, 0.6667, 0.408], ["Si", 0.3333, 0.0, 0.408], ["Si", 0.1667, 0.1667, 0.408], ["Si", 0.3333, 0.5, 0.408], ["Si", 0.5, 0.8333, 0.408], ["Si", 0.5, 0.3333, 0.408], ["Si", 0.6667, 0.6667, 0.408], ["Si", 0.8333, 0.0, 0.408], ["Si", 0.6667, 0.1667, 0.408], ["Si", 0.8333, 0.5, 0.408], ["Si", 0.0, 0.8333, 0.408], ["Si", 0.0, 0.3333, 0.408], ["C", 1.0, 0.5, 0.3952], ["C", 0.1667, 0.8333, 0.3952], ["C", 0.0, 0.0, 0.3952], ["C", 0.1667, 0.3333, 0.3952], ["C", 0.3333, 0.6667, 0.3952], ["C", 0.3333, 0.1667, 0.3952], ["C", 0.5, 0.5, 0.3952], ["C", 0.6667, 0.8333, 0.3952], ["C", 0.5, 1.0, 0.3952], ["C", 0.6667, 0.3333, 0.3952], ["C", 0.8333, 0.6667, 0.3952], ["C", 0.8333, 0.1667, 0.3952], ["Si", 1.0, 0.5, 0.3563], ["Si", 0.1667, 0.8333, 0.3563], ["Si", 0.0, 0.0, 0.3563], ["Si", 0.1667, 0.3333, 0.3563], ["Si", 0.3333, 0.6667, 0.3563], ["Si", 0.3333, 0.1667, 0.3563], ["Si", 0.5, 0.5, 0.3563], ["Si", 0.6667, 0.8333, 0.3563], ["Si", 0.5, 1.0, 0.3563], ["Si", 0.6667, 0.3333, 0.3563], ["Si", 0.8333, 0.6667, 0.3563], ["Si", 0.8333, 0.1667, 0.3563], ["C", 0.1667, 0.6667, 0.3433], ["C", 0.3333, 0.0, 0.3433], ["C", 0.1667, 0.1667, 0.3433], ["C", 0.3333, 0.5, 0.3433], ["C", 0.5, 0.8333, 0.3433], ["C", 0.5, 0.3333, 0.3433], ["C", 0.6667, 0.6667, 0.3433], ["C", 0.8333, 0.0, 0.3433], ["C", 0.6667, 0.1667, 0.3433], ["C", 0.8333, 0.5, 0.3433], ["C", 0.0, 0.8333, 0.3433], ["C", 0.0, 0.3333, 0.3433], ["H", 0.1667, 0.6667, 0.3213], ["H", 0.3333, 0.0, 0.3213], ["H", 0.1667, 0.1667, 0.3213], ["H", 0.3333, 0.5, 0.3213], ["H", 0.5, 0.8333, 0.3213], ["H", 0.5, 0.3333, 0.3213], ["H", 0.6667, 0.6667, 0.3213], ["H", 0.8333, 0.0, 0.3213], ["H", 0.6667, 0.1667, 0.3213], ["H", 0.8333, 0.5, 0.3213], ["H", 0.0, 0.8333, 0.3213], ["H", 0.0, 0.3333, 0.3213], ["Si", 0.0007, 0.5007, 0.0004], ["Si", 0.1667, 0.8343, 0.0016], ["Si", 0.9958, 0.9954, 0.9995], ["Si", 0.1635, 0.3318, 0.0], ["Si", 0.3316, 0.6672, 0.9988], ["Si", 0.3302, 0.1643, 0.0004], ["Si", 0.5, 0.5039, 0.9977], ["Si", 0.6651, 0.8356, 0.9998], ["Si", 0.4998, 0.0012, 0.0003], ["Si", 0.6651, 0.3323, 0.9998], ["Si", 0.8326, 0.6675, 0.0009], ["Si", 0.8323, 0.168, 0.0001], ["C", 0.1663, 0.6671, 0.013], ["C", 0.3336, 0.0004, 0.0135], ["C", 0.1635, 0.1649, 0.0122], ["C", 0.3315, 0.4998, 0.0117], ["C", 0.4971, 0.8334, 0.0126], ["C", 0.4984, 0.3346, 0.0114], ["C", 0.6659, 0.6679, 0.0127], ["C", 0.833, 0.0018, 0.0125], ["C", 0.666, 0.1667, 0.0131], ["C", 0.8322, 0.4991, 0.0123], ["C", 0.9999, 0.8332, 0.0136], ["C", 0.9986, 0.3336, 0.0131], ["Si", 0.1668, 0.6666, 0.0518], ["Si", 0.3336, 0.9999, 0.0521], ["Si", 0.1658, 0.1662, 0.0515], ["Si", 0.3332, 0.5001, 0.0511], ["Si", 0.4991, 0.8331, 0.0515], ["Si", 0.4997, 0.3339, 0.0511], ["Si", 0.6661, 0.6667, 0.0514], ["Si", 0.8334, 0.0004, 0.0515], ["Si", 0.6665, 0.1664, 0.0518], ["Si", 0.833, 0.4996, 0.0516], ["Si", 0.9998, 0.8334, 0.0521], ["Si", 0.9997, 0.3332, 0.0518], ["C", 0.1667, 0.5, 0.0646], ["C", 0.3333, 0.8333, 0.0646], ["C", 0.1667, 1.0, 0.0646], ["C", 0.3333, 0.3333, 0.0646], ["C", 0.5, 0.6667, 0.0646], ["C", 0.5, 0.1667, 0.0646], ["C", 0.6667, 0.5, 0.0646], ["C", 0.8333, 0.8333, 0.0646], ["C", 0.6667, 1.0, 0.0646], ["C", 0.8333, 0.3333, 0.0646], ["C", 0.0, 0.6667, 0.0646], ["C", 0.0, 0.1667, 0.0646], ["Si", 0.1667, 0.5, 0.1035], ["Si", 0.3333, 0.8333, 0.1035], ["Si", 0.1667, 1.0, 0.1035], ["Si", 0.3333, 0.3333, 0.1035], ["Si", 0.5, 0.6667, 0.1035], ["Si", 0.5, 0.1667, 0.1035], ["Si", 0.6667, 0.5, 0.1035], ["Si", 0.8333, 0.8333, 0.1035], ["Si", 0.6667, 1.0, 0.1035], ["Si", 0.8333, 0.3333, 0.1035], ["Si", 0.0, 0.6667, 0.1035], ["Si", 0.0, 0.1667, 0.1035], ["C", 0.1667, 0.6667, 0.1165], ["C", 0.3333, 0.0, 0.1165], ["C", 0.1667, 0.1667, 0.1165], ["C", 0.3333, 0.5, 0.1165], ["C", 0.5, 0.8333, 0.1165], ["C", 0.5, 0.3333, 0.1165], ["C", 0.6667, 0.6667, 0.1165], ["C", 0.8333, 0.0, 0.1165], ["C", 0.6667, 0.1667, 0.1165], ["C", 0.8333, 0.5, 0.1165], ["C", 0.0, 0.8333, 0.1165], ["C", 0.0, 0.3333, 0.1165], ["Si", 0.1667, 0.6667, 0.1553], ["Si", 0.3333, 0.0, 0.1553], ["Si", 0.1667, 0.1667, 0.1553], ["Si", 0.3333, 0.5, 0.1553], ["Si", 0.5, 0.8333, 0.1553], ["Si", 0.5, 0.3333, 0.1553], ["Si", 0.6667, 0.6667, 0.1553], ["Si", 0.8333, 0.0, 0.1553], ["Si", 0.6667, 0.1667, 0.1553], ["Si", 0.8333, 0.5, 0.1553], ["Si", 0.0, 0.8333, 0.1553], ["Si", 0.0, 0.3333, 0.1553], ["C", 1.0, 0.5, 0.1681], ["C", 0.1667, 0.8333, 0.1681], ["C", 0.0, 0.0, 0.1681], ["C", 0.1667, 0.3333, 0.1681], ["C", 0.3333, 0.6667, 0.1681], ["C", 0.3333, 0.1667, 0.1681], ["C", 0.5, 0.5, 0.1681], ["C", 0.6667, 0.8333, 0.1681], ["C", 0.5, 1.0, 0.1681], ["C", 0.6667, 0.3333, 0.1681], ["C", 0.8333, 0.6667, 0.1681], ["C", 0.8333, 0.1667, 0.1681], ["Si", 1.0, 0.5, 0.207], ["Si", 0.1667, 0.8333, 0.207], ["Si", 0.0, 0.0, 0.207], ["Si", 0.1667, 0.3333, 0.207], ["Si", 0.3333, 0.6667, 0.207], ["Si", 0.3333, 0.1667, 0.207], ["Si", 0.5, 0.5, 0.207], ["Si", 0.6667, 0.8333, 0.207], ["Si", 0.5, 1.0, 0.207], ["Si", 0.6667, 0.3333, 0.207], ["Si", 0.8333, 0.6667, 0.207], ["Si", 0.8333, 0.1667, 0.207], ["C", 0.1667, 0.6667, 0.22], ["C", 0.3333, 0.0, 0.22], ["C", 0.1667, 0.1667, 0.22], ["C", 0.3333, 0.5, 0.22], ["C", 0.5, 0.8333, 0.22], ["C", 0.5, 0.3333, 0.22], ["C", 0.6667, 0.6667, 0.22], ["C", 0.8333, 0.0, 0.22], ["C", 0.6667, 0.1667, 0.22], ["C", 0.8333, 0.5, 0.22], ["C", 0.0, 0.8333, 0.22], ["C", 0.0, 0.3333, 0.22], ["H", 0.1667, 0.6667, 0.242], ["H", 0.3333, 0.0, 0.242], ["H", 0.1667, 0.1667, 0.242], ["H", 0.3333, 0.5, 0.242], ["H", 0.5, 0.8333, 0.242], ["H", 0.5, 0.3333, 0.242], ["H", 0.6667, 0.6667, 0.242], ["H", 0.8333, 0.0, 0.242], ["H", 0.6667, 0.1667, 0.242], ["H", 0.8333, 0.5, 0.242], ["H", 0.0, 0.8333, 0.242], ["H", 0.0, 0.3333, 0.242], ["O", 0.9858, 0.1853, 0.9147], ["Nb", 0.0093, 0.3289, 0.6249], ["O", 0.6973, 0.2417, 0.8685], ["Nb", 0.3007, 0.0088, 0.9389], ["O", 0.4618, 0.8042, 0.6484], ["O", 0.0162, 0.7372, 0.7581], ["O", 0.051, 0.0138, 0.7819], ["Nb", 0.2848, 0.9019, 0.8463], ["O", 0.1057, 0.2462, 0.6947], ["O", 0.7348, 0.0028, 0.8659], ["O", 0.8508, 0.6714, 0.5964], ["O", 0.3493, 0.9439, 0.8079], ["O", 0.186, 0.4419, 0.6482], ["O", 0.4574, 0.7172, 0.8937], ["Nb", 0.1492, 0.1251, 0.6187], ["O", 0.3034, 0.836, 0.9239], ["O", 0.6654, 0.8294, 0.5975], ["O", 0.493, 0.5595, 0.6665], ["Nb", 0.2937, 0.4148, 0.6771], ["O", 0.7597, 0.8698, 0.6687], ["O", 0.1402, 0.3191, 0.9661], ["O", 0.2636, 0.5007, 0.7083], ["O", 0.6341, 0.0236, 0.9124], ["Er", 0.2626, 0.1057, 0.7978], ["O", 0.9251, 0.97, 0.7249], ["O", 0.3267, 0.331, 0.7969], ["Er", 0.1917, 0.544, 0.8695], ["O", 0.0071, 0.6857, 0.9254], ["O", 0.5794, 0.8821, 0.713], ["O", 0.8428, 0.6757, 0.9674], ["O", 0.0161, 0.4872, 0.5976], ["O", 0.4532, 0.8292, 0.8399], ["O", 0.7625, 0.5883, 0.6542], ["O", 0.4433, 0.6512, 0.7928], ["O", 0.4162, 0.9834, 0.8759], ["O", 0.1845, 0.8342, 0.5961], ["O", 0.1735, 0.581, 0.7789], ["O", 0.504, 0.019, 0.966], ["Er", 0.6933, 0.2351, 0.7038], ["O", 0.1214, 0.9914, 0.6462], ["O", 0.3149, 0.139, 0.9671], ["O", 0.4021, 0.3213, 0.6929], ["O", 0.135, 0.9725, 0.9219], ["Er", 0.5434, 0.6921, 0.9381], ["O", 0.5771, 0.2834, 0.6598], ["O", 0.9989, 0.1587, 0.6409], ["O", 0.6016, 0.105, 0.7426], ["O", 0.6893, 0.095, 0.6686], ["Nb", 0.4618, 0.839, 0.7988], ["Nb", 0.1495, 0.6778, 0.7488], ["O", 0.839, 0.1868, 0.599], ["Nb", 0.614, 0.4593, 0.6757], ["Nb", 0.9476, 0.878, 0.7561], ["O", 0.3084, 0.1564, 0.5964], ["Nb", 0.3992, 0.9932, 0.7348], ["O", 0.2051, 0.0152, 0.84], ["O", 0.9946, 0.3495, 0.8686], ["O", 0.4945, 0.9985, 0.5978], ["O", 0.1493, 0.7092, 0.6435], ["Nb", 0.0769, 0.3474, 0.726], ["O", 0.1398, 0.3357, 0.76], ["O", 0.4794, 0.1569, 0.9226], ["Er", 0.7306, 0.9921, 0.7459], ["O", 0.0044, 0.9988, 0.5949], ["O", 0.8323, 0.1826, 0.9657], ["O", 0.3245, 0.6708, 0.9647], ["O", 0.1878, 0.0294, 0.696], ["O", 0.7053, 0.4434, 0.7063], ["O", 0.3701, 0.8325, 0.7626], ["O", 0.6579, 0.8432, 0.967], ["O", 0.018, 0.5053, 0.9664], ["O", 0.3163, 0.069, 0.7559], ["Er", 0.523, 0.6625, 0.6223], ["O", 0.9813, 0.9696, 0.9661], ["O", 0.1475, 0.3067, 0.597], ["O", 0.4576, 0.0929, 0.6995], ["O", 0.0369, 0.5056, 0.7286], ["O", 0.872, 0.2085, 0.7239], ["Nb", 0.3077, 0.829, 0.6243], ["O", 0.5025, 0.5209, 0.9646], ["Nb", 0.3308, 0.1223, 0.6714], ["Nb", 0.6435, 0.1727, 0.94], ["O", 0.2206, 0.4738, 0.8297], ["O", 0.3839, 0.0128, 0.645], ["O", 0.7744, 0.7767, 0.9208], ["O", 0.8238, 0.3023, 0.9205], ["O", 0.3446, 0.6875, 0.5992], ["Nb", 0.0042, 0.3107, 0.9398], ["O", 0.2473, 0.8085, 0.7193], ["O", 0.6664, 0.3167, 0.9661], ["O", 0.173, 0.8369, 0.9673], ["O", 0.4899, 0.4954, 0.5971], ["O", 0.7663, 0.8173, 0.7663], ["Nb", 0.2699, 0.4681, 0.7945], ["O", 0.1392, 0.5023, 0.9181], ["O", 0.1561, 0.7126, 0.8561], ["O", 0.6788, 0.3418, 0.5983], ["Er", 0.921, 0.587, 0.6264], ["Nb", 0.1569, 0.6632, 0.9396], ["Nb", 0.8222, 0.2031, 0.8824], ["O", 0.8771, 0.3623, 0.6435], ["Nb", 0.6094, 0.8989, 0.6754], ["O", 0.6395, 0.9676, 0.7888], ["Nb", 0.5441, 0.9045, 0.8792], ["Er", 0.9906, 0.0242, 0.6797], ["O", 0.2902, 0.2579, 0.6488], ["Nb", 0.9347, 0.8162, 0.9393], ["Er", 0.6391, 0.1757, 0.6259]]}, "definitions": "The barrier for holes is the channel's valence edge less the insulator's, and that for electrons is the insulator's conduction edge less the channel's. By our own rule, the glass's valence edge passes over one filled level for every 20 anions, which in oxides usually puts it 0.2 to 0.7 eV under the highest, and with nitrogen can put it further. Its conduction edge passes over up to as many empty levels that are spread over fewer than ten atoms.", "run_times": ["r²SCAN and HSE06 on the channel's crystal in our DFT code (8 atoms): 8 s on 16 vCPUs (Intel Xeon).", "melt, quench and vibrations of the glass with PET-MAD, 6 runs (96 atoms): 1,705 to 2,179 s each on 4 vCPUs (AMD EPYC).", "r²SCAN relaxation of the glass in our DFT code, 6 runs (96 atoms): 264 to 790 s each on 16 vCPUs (AMD EPYC).", "levels of the glass in our DFT code, once with HSE06 and twice with dielectric-dependent PBE0, 6 runs (96 atoms): 231 to 431 s each on 16 vCPUs (AMD EPYC).", "melt and quench of the insulator on the channel with PET-MAD, 10 runs (276 atoms): 1,157 to 3,729 s each on 16 vCPUs (AMD EPYC).", "r²SCAN relaxation of the stack in our DFT code, 10 runs (372 atoms): 240 to 647 s each on 16 vCPUs (AMD EPYC, Intel Xeon)."]}